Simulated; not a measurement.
{"formula": "Mn2Co4GaAl", "space_group": "P4/mmm", "property": "magnetic moments under pressure", "method": {"name": "r²SCAN, from cells of slightly less and more volume with the shape and atoms relaxed, at 0 K", "program": "dft", "known_error": "In our tests of r²SCAN on three strongly magnetic metals, the net moment's fall with pressure was within 12% of the measured one in two of them, but three times too small in YFe₂, and in 29 crystals whose d ln m/d ln V was 1 or more, another meta-GGA found no magnetic order in half, and typically differed by a factor of two in the rest."}, "notes": ["The remaining notes are on the crystal's structure and ground state.", "r²SCAN puts the magnetic metals Cr, Fe and Co too low in energy beside many of their compounds, so one that has been made can seem unstable, most of all where that element is among its competing phases.", "r²SCAN can give a metal moments that are too large, or that the real one lacks, and can choose the wrong order."], "values": {"log_moment_slope_with_log_volume": 0.89, "hydrostatic_bulk_modulus_GPa": 191}, "structure": {"cell": {"a": 4.008, "c": 5.673}, "sites": [["Mn", "1a", 0, 0, 0], ["Mn", "1d", 0.5, 0.5, 0.5], ["Co", "4i", 0, 0.5, 0.2487], ["Ga", "1b", 0, 0, 0.5], ["Al", "1c", 0.5, 0.5, 0]], "relaxed_in": "r²SCAN", "starting_structure": "a calculated one from the Open Quantum Materials Database"}, "ground_state": {"method": "r²SCAN", "program": "dft", "energy_above_hull_meV_per_atom": 7, "magnetic_order": "ferromagnetic"}, "notes_on_the_results": {"notes": ["With 2% less and more volume (steps of 0.02 in ln V), and the shape and atoms relaxed, in the same magnetic order, the pressure changes by +4.05 and −3.60 GPa, which is a bulk modulus of 191 GPa. Each 1% of volume changes a by 0.33% and c by 0.33%.", "The integral of the spin density's size, which is 1.32 μB per atom, changes by −1.57% when squeezed and by +2.00% when stretched, so d ln m/d ln V is 0.89. The net moment changes by −0.109 and +0.157 μB per formula unit."]}, "run_times": {"this_property": ["r²SCAN relaxation in a fixed cell, 5 runs (8 atoms, 864 k-points, spin-polarised): from 17 s (2 steps) to 28 s (3 steps) on 16 vCPUs (Intel Xeon), summing to 1.9 min."]}}